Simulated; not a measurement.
{"formula": "ZrTaSb", "space_group": "I4/mmm", "property": "surface energy and work function", "of": {"face": "(0 0 1)", "termination": "Zr, with Sb at 0.39 Å beneath it as cut"}, "method": {"name": "r²SCAN on a slab", "program": "dft", "known_error": "In our r²SCAN tests, work functions were 0.2 eV too low on average and up to 0.7 (37 faces of 16 crystals), and five elements' mean surface energies within 21% of measurement; compounds' are untested."}, "notes": ["The surface stress is rough: in our test on one face of a metal, it went from 0.8 to 1.9 N/m with the mesh and the thickness.", "The cut breaks 11.8 Zr–Sb (2.94 Å) bonds per nm², for the two new faces together.", "The slab is bare and stoichiometric. A learned potential (PET-OMat) chose its cut and starting positions, from which r²SCAN relaxed it. A reconstruction may have been missed, and no other thickness was tried.", "The values leave out spin–orbit coupling."], "values": {"surface_energy_J_per_m2": 1.01, "work_function_eV": 3.19, "tensile_surface_stress_averaged_over_directions_N_per_m": -0.4, "outer_atoms_move_out_from_slab_middle_A": {"Zr": -0.21}}, "structure": {"cell": {"a": 4.115, "c": 14.929}, "sites": [["Zr", "4e", 0, 0, 0.1646], ["Ta", "4c", 0, 0.5, 0], ["Sb", "4e", 0, 0, 0.3613]], "relaxed_in": "r²SCAN", "starting_structure": "a calculated one, made by putting other elements into a structure from the Materials Project or the Crystallography Open Database and relaxing it with the learned potential PET-OMat", "slab": {"atoms": 12, "thickness_A": 14.9, "surface_cell": {"a": 4.12, "b": 4.12, "gamma": 90.0}}}, "ground_state": {"method": "r²SCAN", "program": "dft", "energy_above_hull_meV_per_atom": 13, "magnetic_order": "none"}, "run_times": {"this_property": ["The learned potential PET-OMat, first guess at the structure, which DFT may not use (6 atoms): 14 s on 4 vCPUs (AMD EPYC).", "The learned potential PET-OMat, screening and relaxations of candidate slabs, 3 runs (at most 112 atoms): from 43 s (1 face) to 1.8 min (12 faces) on 16 vCPUs, summing to 3.5 min.", "r²SCAN relaxation in a fixed cell (12 atoms, 81 k-points, cell with vacuum, 5 steps): 49 s on 4 vCPUs (Intel Xeon Platinum 8175M).", "r²SCAN relaxation in a fixed cell, 4 runs (cell with vacuum, 6 steps): from 94 s (30 atoms, 49 k-points) to 3.3 min (48 atoms, 25 k-points) on 16 vCPUs (Intel Xeon), summing to 9.9 min.", "r²SCAN single point, 3 runs: from 24 s (12 atoms, 196 k-points, cell with vacuum) to 3.0 min (6 atoms, 1,666 k-points) on 4 vCPUs (Intel Xeon), summing to 5.8 min.", "r²SCAN single point, 6 runs: from 67 s (12 atoms, 920 k-points) to 2.8 min (48 atoms, 49 k-points, cell with vacuum) on 16 vCPUs, summing to 10 min.", "r²SCAN single point (6 atoms, 1,764 k-points): 36 s on 4 vCPUs (Intel Xeon 6975P-C).", "Together these used 6.8 vCPU-hours.", "These runs were for 5 cuts of its faces together."]}}